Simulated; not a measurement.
{"material": "monolayer GaS on Ru(10-11)", "family": "contacts to monolayer semiconductors", "design": {"channel": "GaS", "contact": "Ru", "face": "(10-11)"}, "system": "monolayer GaS on Ru(10-11)", "channel": "GaS", "contact": "Ru", "contact_structure": "hcp", "contact_face": "(10-11)", "method": "One unstrained sheet on a slab of the contact, relaxed in r²SCAN+rVV10 by our DFT code, with 0.1 eV of Gaussian smearing, from a structure that the learned potential PET-MAD had chosen and relaxed. The free sheet's HSE06 band edges, with spin–orbit shifts from r²SCAN in VASP, are placed by the electrostatic potential at the sheet's innermost atoms. The values are the cells' weighted mean.", "check_against_measurements": {"summary": "Against published spectra of 18 monolayers on clean conductors (such as those of Bruix et al.), hole barriers were 0.20 eV off (root mean square, and 0.64 at worst), and the change from one channel to another 0.13 eV off, while three monolayer transistors' electron barriers (Xing et al. and Liu et al.) were 0.16 to 0.63 eV under the calculated ones. The change from one contact to another is much less sure: in those spectra it was 0.23 eV off, no better than predicting no change (0.20), and in devices, mostly of thicker flakes that were calculated as one sheet, it was 0.34 eV off against 0.42, a gain that rests on one laboratory's series, with only 5 of 14 large calculated changes measured at half their size or more. One more measured contact gave no result, as its relaxation didn't settle. A later comparison, with one spectrum each of MoSSe, WSSe, PtTe₂, phosphorene, arsenene and PbI₂ (such as that of Sakano et al.), was worse: their hole barriers were 0.38 eV off (0.73 for phosphorene), and a change of channel 0.41 eV, against 0.73 for predicting none. Beyond those, only the dichalcogenides of Mo and W, PtSe₂, InSe and GaSe were compared. The other properties, the metallic compounds and most of the other contacts weren't.", "properties": {"electron barrier": {"bar": "missed, with an error of 0.23 eV in a change of contact in spectra, against 0.20 for predicting no change, though it met the bar in devices and, over all the spectra, for a change of channel", "least_change_taken_as_resolved": "0.45 eV"}, "hole barrier": {"bar": "missed, with an error of 0.23 eV in a change of contact in spectra, against 0.20 for predicting no change, though it met the bar in devices and, over all the spectra, for a change of channel", "least_change_taken_as_resolved": "0.45 eV"}}, "failed": {"a barrier's change between two contacts, against spectra": "an error in a change of 0.23 eV, against a bar of 0.40 and 0.20 for predicting no change, though it beat that against devices"}}, "limits": "This is an ideal, clean and static contact to an undoped sheet, unlike a metal that is evaporated straight onto one. The free sheet's edges are moved rigidly, which leaves out the contact's screening of the gap and the mixing of their states. Barriers read from transistors can be far lower. Only pure Fe, Co and Ni have spin, and no charge density wave is looked for, though a contact's free top layer can relax into one. The sheet can shift one thin slab's work function by up to about 0.3 eV.", "caution": "Some of these results are doubtful; see the notes after them.", "definitions": "The electron barrier is the sheet's conduction edge less the Fermi level, and the hole barrier the Fermi level less its valence edge. The spacing is between the two facing planes of atoms. The work of separation parts the two without letting either relax.", "free_sheet": {"structure": "GaSe type", "lattice_A": [3.576, 3.576], "ionisation_energy_eV": 6.808, "electron_affinity_eV": 3.534}, "values": {"electron_barrier_eV": 0.861, "hole_barrier_eV": 2.413, "work_function_of_slab_underside_eV": 5.076, "vacuum_level_change_on_adding_sheet_eV": -0.687, "rigid_work_of_separation_J_per_m2": 1.258, "spacing_between_outer_planes_A": 2.066}, "cells": [{"contact_thickness": "10 planes", "contact_strains": [0.0319, -0.0429], "area_A2": 77.52, "weight": 0.5, "values": {"electron_barrier_eV": 0.861, "hole_barrier_eV": 2.414, "work_function_of_slab_underside_eV": 5.074, "vacuum_level_change_on_adding_sheet_eV": -0.687, "rigid_work_of_separation_J_per_m2": 1.259, "spacing_between_outer_planes_A": 2.067}, "largest_force_eV_per_A": 0.033, "structure_from_learned_potential": {"cell_A": [[0.0, 6.194, 0.0], [-12.516, -3.097, 0.0], [0.0, 0.0, 29.27]], "symbols": ["Ga", "Ga", "S", "S", "Ga", "Ga", "S", "S", "Ga", "Ga", "S", "S", "Ga", "Ga", "S", "S", "Ga", "Ga", "S", "S", "Ga", "Ga", "S", "S", "Ga", "Ga", "S", "S", "Ru", "Ru", "Ru", "Ru", "Ru", "Ru", "Ru", "Ru", "Ru", "Ru", "Ru", "Ru", "Ru", "Ru", "Ru", "Ru", "Ru", "Ru", "Ru", "Ru", "Ru", "Ru", "Ru", "Ru", "Ru", "Ru", "Ru", "Ru", "Ru", "Ru", "Ru", "Ru", "Ru", "Ru", "Ru", "Ru", "Ru", "Ru", "Ru", "Ru", "Ru", "Ru", "Ru", "Ru", "Ru", "Ru", "Ru", "Ru", "Ru", "Ru", "Ru", "Ru", "Ru", "Ru", "Ru", "Ru", "Ru", "Ru", "Ru", "Ru"], "positions_A": [[-21.886, 2.046, 21.1], [-21.899, 2.024, 18.61], [-21.857, 4.135, 22.13], [-21.8, 4.102, 17.479], [-18.292, 2.084, 21.087], [-18.325, 2.088, 18.592], [-18.322, 4.115, 22.232], [-18.166, 4.116, 17.373], [-20.049, 5.153, 21.063], [-19.979, 5.15, 18.563], [-20.074, 7.217, 22.146], [-20.121, 7.192, 17.376], [-14.694, 2.055, 21.154], [-14.661, 2.03, 18.679], [-14.716, 4.122, 22.254], [-14.678, 4.175, 17.727], [-16.521, 5.145, 21.193], [-16.542, 5.126, 18.757], [-16.517, 7.242, 22.204], [-16.478, 7.169, 17.638], [-11.156, 2.082, 21.1], [-11.119, 2.102, 18.58], [-11.109, 4.113, 22.26], [-11.235, 4.194, 17.412], [-12.901, 5.172, 21.231], [-12.864, 5.183, 18.786], [-12.906, 7.25, 22.27], [-12.915, 7.166, 17.538], [0.042, 0.054, 15.4], [-2.067, 1.57, 15.42], [-4.105, 3.194, 15.429], [-6.248, -1.53, 15.384], [-8.311, 0.048, 15.378], [-10.391, 1.59, 15.395], [-10.788, -1.009, 15.138], [-0.353, 3.67, 15.185], [-2.429, 5.222, 15.085], [-4.52, 0.562, 15.142], [-6.596, 2.098, 15.119], [-8.686, 3.653, 15.129], [-10.748, 3.219, 13.432], [-0.318, 1.671, 13.432], [-2.404, 3.219, 13.432], [-4.49, 4.768, 13.432], [-6.576, 0.123, 13.432], [-8.662, 1.671, 13.432], [-9.063, -0.889, 13.12], [-11.149, 0.659, 13.12], [-0.719, 5.304, 13.12], [-2.805, 0.659, 13.12], [-4.891, 2.208, 13.12], [-6.977, 3.756, 13.12], [-8.98, 3.342, 11.348], [-11.066, -1.303, 11.348], [-0.636, 3.342, 11.348], [-2.722, 4.89, 11.348], [-4.808, 0.245, 11.348], [-6.894, 1.794, 11.348], [-7.295, -0.767, 11.036], [-9.381, 0.782, 11.036], [-11.467, 2.33, 11.036], [-1.037, 0.782, 11.036], [-3.123, 2.33, 11.036], [-5.209, 3.879, 11.036], [-7.212, 3.465, 9.262], [-9.298, -1.181, 9.262], [-11.384, 0.368, 9.262], [-0.954, 5.013, 9.262], [-3.04, 0.368, 9.262], [-5.126, 1.916, 9.262], [-5.527, -0.644, 8.97], [-7.613, 0.904, 8.97], [-9.699, 2.453, 8.97], [-11.785, -2.192, 8.97], [-1.355, 2.453, 8.97], [-3.441, 4.001, 8.97], [-5.444, 3.587, 7.257], [-7.53, -1.058, 7.257], [-9.616, 0.49, 7.257], [-11.702, 2.039, 7.257], [-1.272, 0.49, 7.257], [-3.358, 2.039, 7.257], [-3.759, -0.522, 7.0], [-5.845, 1.027, 7.0], [-7.931, 2.575, 7.0], [-10.017, -2.07, 7.0], [-12.103, -0.522, 7.0], [-1.673, 4.124, 7.0]]}, "structure_after_dft": {"cell_A": [[0.0, 6.194, 0.0], [-12.516, -3.097, 0.0], [0.0, 0.0, 29.27]], "symbols": ["Ga", "Ga", "S", "S", "Ga", "Ga", "S", "S", "Ga", "Ga", "S", "S", "Ga", "Ga", "S", "S", "Ga", "Ga", "S", "S", "Ga", "Ga", "S", "S", "Ga", "Ga", "S", "S", "Ru", "Ru", "Ru", "Ru", "Ru", "Ru", "Ru", "Ru", "Ru", "Ru", "Ru", "Ru", "Ru", "Ru", "Ru", "Ru", "Ru", "Ru", "Ru", "Ru", "Ru", "Ru", "Ru", "Ru", "Ru", "Ru", "Ru", "Ru", "Ru", "Ru", "Ru", "Ru", "Ru", "Ru", "Ru", "Ru", "Ru", "Ru", "Ru", "Ru", "Ru", "Ru", "Ru", "Ru", "Ru", "Ru", "Ru", "Ru", "Ru", "Ru", "Ru", "Ru", "Ru", "Ru", "Ru", "Ru", "Ru", "Ru", "Ru", "Ru"], "positions_A": [[-21.833, 1.99, 21.041], [-21.873, 2.016, 18.603], [-21.827, 4.099, 22.013], [-21.722, 4.067, 17.448], [-18.267, 2.042, 21.016], [-18.309, 2.058, 18.534], [-18.299, 4.062, 22.188], [-18.075, 4.106, 17.354], [-19.995, 5.111, 20.986], [-19.903, 5.154, 18.522], [-20.033, 7.165, 22.088], [-20.153, 7.16, 17.292], [-14.677, 2.034, 21.135], [-14.661, 2.01, 18.692], [-14.664, 4.088, 22.245], [-14.656, 4.143, 17.708], [-16.478, 5.101, 21.204], [-16.487, 5.09, 18.797], [-16.497, 7.212, 22.168], [-16.444, 7.118, 17.636], [-11.115, 2.051, 20.972], [-11.099, 2.092, 18.472], [-11.069, 4.061, 22.167], [-11.203, 4.227, 17.381], [-12.874, 5.13, 21.176], [-12.843, 5.173, 18.762], [-12.852, 7.223, 22.172], [-12.929, 7.166, 17.51], [0.003, 0.011, 15.384], [-2.095, 1.551, 15.426], [-4.137, 3.176, 15.427], [-6.263, -1.544, 15.413], [-8.329, 0.04, 15.389], [-10.414, 1.58, 15.414], [-10.828, -1.031, 15.14], [-0.367, 3.649, 15.194], [-2.449, 5.192, 15.09], [-4.556, 0.537, 15.157], [-6.623, 2.077, 15.118], [-8.713, 3.638, 15.133], [-10.748, 3.219, 13.447], [-0.318, 1.671, 13.447], [-2.404, 3.219, 13.447], [-4.49, 4.768, 13.447], [-6.576, 0.123, 13.447], [-8.662, 1.671, 13.447], [-9.063, -0.889, 13.117], [-11.149, 0.659, 13.117], [-0.719, 5.304, 13.117], [-2.805, 0.659, 13.117], [-4.891, 2.208, 13.117], [-6.977, 3.756, 13.117], [-8.98, 3.342, 11.369], [-11.066, -1.303, 11.369], [-0.636, 3.342, 11.369], [-2.722, 4.89, 11.369], [-4.808, 0.245, 11.369], [-6.894, 1.794, 11.369], [-7.295, -0.767, 11.053], [-9.381, 0.782, 11.053], [-11.467, 2.33, 11.053], [-1.037, 0.782, 11.053], [-3.123, 2.33, 11.053], [-5.209, 3.879, 11.053], [-7.212, 3.465, 9.283], [-9.298, -1.181, 9.283], [-11.384, 0.368, 9.283], [-0.954, 5.013, 9.283], [-3.04, 0.368, 9.283], [-5.126, 1.916, 9.283], [-5.527, -0.644, 8.986], [-7.613, 0.904, 8.986], [-9.699, 2.453, 8.986], [-11.785, -2.192, 8.986], [-1.355, 2.453, 8.986], [-3.441, 4.001, 8.986], [-5.444, 3.587, 7.301], [-7.53, -1.058, 7.301], [-9.616, 0.49, 7.301], [-11.702, 2.039, 7.301], [-1.272, 0.49, 7.301], [-3.358, 2.039, 7.301], [-3.759, -0.522, 7.033], [-5.845, 1.027, 7.033], [-7.931, 2.575, 7.033], [-10.017, -2.07, 7.033], [-12.103, -0.522, 7.033], [-1.673, 4.124, 7.033]]}}, {"contact_thickness": "12 planes", "contact_strains": [0.0319, -0.0429], "area_A2": 77.52, "weight": 0.5, "values": {"electron_barrier_eV": 0.862, "hole_barrier_eV": 2.413, "work_function_of_slab_underside_eV": 5.078, "vacuum_level_change_on_adding_sheet_eV": -0.688, "rigid_work_of_separation_J_per_m2": 1.257, "spacing_between_outer_planes_A": 2.065}, "largest_force_eV_per_A": 0.035, "structure_from_learned_potential": {"cell_A": [[0.0, 6.194, 0.0], [-12.516, -3.097, 0.0], [0.0, 0.0, 31.328]], "symbols": ["Ga", "Ga", "S", "S", "Ga", "Ga", "S", "S", "Ga", "Ga", "S", "S", "Ga", "Ga", "S", "S", "Ga", "Ga", "S", "S", "Ga", "Ga", "S", "S", "Ga", "Ga", "S", "S", "Ru", "Ru", "Ru", "Ru", "Ru", "Ru", "Ru", "Ru", "Ru", "Ru", "Ru", "Ru", "Ru", "Ru", "Ru", "Ru", "Ru", "Ru", "Ru", "Ru", "Ru", "Ru", "Ru", "Ru", "Ru", "Ru", "Ru", "Ru", "Ru", "Ru", "Ru", "Ru", "Ru", "Ru", "Ru", "Ru", "Ru", "Ru", "Ru", "Ru", "Ru", "Ru", "Ru", "Ru", "Ru", "Ru", "Ru", "Ru", "Ru", "Ru", "Ru", "Ru", "Ru", "Ru", "Ru", "Ru", "Ru", "Ru", "Ru", "Ru", "Ru", "Ru", "Ru", "Ru", "Ru", "Ru", "Ru", "Ru", "Ru", "Ru", "Ru", "Ru"], "positions_A": [[-10.521, 5.159, 23.218], [-10.494, 5.134, 20.748], [-10.537, 7.222, 24.321], [-10.508, 7.282, 19.804], [-6.979, 5.189, 23.165], [-6.95, 5.212, 20.638], [-6.931, 7.219, 24.328], [-7.054, 7.31, 19.475], [-8.723, 8.271, 23.292], [-8.687, 8.293, 20.847], [-8.733, 10.352, 24.326], [-8.747, 10.276, 19.6], [-3.351, 5.163, 23.147], [-3.286, 5.172, 20.643], [-3.383, 7.225, 24.235], [-3.428, 7.208, 19.443], [-5.186, 8.237, 23.166], [-5.204, 8.235, 20.674], [-5.167, 10.329, 24.19], [-5.101, 10.313, 19.549], [0.164, 5.143, 23.272], [0.139, 5.135, 20.834], [0.175, 7.247, 24.268], [0.21, 7.176, 19.707], [-1.606, 8.29, 23.167], [-1.636, 8.3, 20.661], [-1.63, 10.315, 24.328], [-1.483, 10.33, 19.434], [0.066, 0.091, 17.496], [-2.074, 1.568, 17.454], [-4.14, 3.149, 17.451], [-6.22, -1.503, 17.465], [-8.305, 0.055, 17.469], [-10.41, 1.569, 17.492], [-10.778, -0.973, 17.155], [-0.347, 3.656, 17.21], [-2.424, 5.193, 17.194], [-4.512, 0.559, 17.195], [-6.616, 2.089, 17.207], [-8.698, 3.671, 17.253], [-10.748, 3.219, 15.504], [-0.318, 1.671, 15.504], [-2.404, 3.219, 15.504], [-4.49, 4.768, 15.504], [-6.576, 0.123, 15.504], [-8.662, 1.671, 15.504], [-9.063, -0.889, 15.192], [-11.149, 0.659, 15.192], [-0.719, 5.304, 15.192], [-2.805, 0.659, 15.192], [-4.891, 2.208, 15.192], [-6.977, 3.756, 15.192], [-8.98, 3.342, 13.41], [-11.066, -1.303, 13.41], [-0.636, 3.342, 13.41], [-2.722, 4.89, 13.41], [-4.808, 0.245, 13.41], [-6.894, 1.794, 13.41], [-7.295, -0.767, 13.093], [-9.381, 0.782, 13.093], [-11.467, 2.33, 13.093], [-1.037, 0.782, 13.093], [-3.123, 2.33, 13.093], [-5.209, 3.879, 13.093], [-7.212, 3.465, 11.363], [-9.298, -1.181, 11.363], [-11.384, 0.368, 11.363], [-0.954, 5.013, 11.363], [-3.04, 0.368, 11.363], [-5.126, 1.916, 11.363], [-5.527, -0.644, 11.041], [-7.613, 0.904, 11.041], [-9.699, 2.453, 11.041], [-11.785, -2.192, 11.041], [-1.355, 2.453, 11.041], [-3.441, 4.001, 11.041], [-5.444, 3.587, 9.258], [-7.53, -1.058, 9.258], [-9.616, 0.49, 9.258], [-11.702, 2.039, 9.258], [-1.272, 0.49, 9.258], [-3.358, 2.039, 9.258], [-3.759, -0.522, 8.97], [-5.845, 1.027, 8.97], [-7.931, 2.575, 8.97], [-10.017, -2.07, 8.97], [-12.103, -0.522, 8.97], [-1.673, 4.124, 8.97], [-3.676, 3.71, 7.258], [-5.762, -0.936, 7.258], [-7.848, 0.613, 7.258], [-9.934, 2.161, 7.258], [-12.02, -2.484, 7.258], [-1.59, 2.161, 7.258], [-1.991, -0.399, 7.0], [-4.077, 1.15, 7.0], [-6.163, 2.698, 7.0], [-8.249, -1.947, 7.0], [-10.335, -0.399, 7.0], [-12.421, 1.15, 7.0]]}, "structure_after_dft": {"cell_A": [[0.0, 6.194, 0.0], [-12.516, -3.097, 0.0], [0.0, 0.0, 31.328]], "symbols": ["Ga", "Ga", "S", "S", "Ga", "Ga", "S", "S", "Ga", "Ga", "S", "S", "Ga", "Ga", "S", "S", "Ga", "Ga", "S", "S", "Ga", "Ga", "S", "S", "Ga", "Ga", "S", "S", "Ru", "Ru", "Ru", "Ru", "Ru", "Ru", "Ru", "Ru", "Ru", "Ru", "Ru", "Ru", "Ru", "Ru", "Ru", "Ru", "Ru", "Ru", "Ru", "Ru", "Ru", "Ru", "Ru", "Ru", "Ru", "Ru", "Ru", "Ru", "Ru", "Ru", "Ru", "Ru", "Ru", "Ru", "Ru", "Ru", "Ru", "Ru", "Ru", "Ru", "Ru", "Ru", "Ru", "Ru", "Ru", "Ru", "Ru", "Ru", "Ru", "Ru", "Ru", "Ru", "Ru", "Ru", "Ru", "Ru", "Ru", "Ru", "Ru", "Ru", "Ru", "Ru", "Ru", "Ru", "Ru", "Ru", "Ru", "Ru", "Ru", "Ru", "Ru", "Ru"], "positions_A": [[-10.495, 5.135, 23.19], [-10.479, 5.113, 20.747], [-10.485, 7.19, 24.298], [-10.472, 7.25, 19.769], [-6.934, 5.158, 23.041], [-6.916, 5.194, 20.544], [-6.888, 7.168, 24.235], [-7.014, 7.327, 19.451], [-8.691, 8.234, 23.236], [-8.658, 8.279, 20.822], [-8.672, 10.327, 24.234], [-8.742, 10.273, 19.568], [-3.297, 5.12, 23.045], [-3.213, 5.152, 20.578], [-3.336, 7.174, 24.148], [-3.464, 7.161, 19.348], [-5.138, 8.198, 23.108], [-5.173, 8.212, 20.673], [-5.128, 10.306, 24.08], [-5.038, 10.26, 19.513], [0.217, 5.106, 23.255], [0.204, 5.099, 20.847], [0.2, 7.217, 24.223], [0.25, 7.128, 19.692], [-1.57, 8.242, 23.071], [-1.62, 8.258, 20.587], [-1.602, 10.262, 24.244], [-1.382, 10.308, 19.394], [0.04, 0.08, 17.484], [-2.086, 1.555, 17.476], [-4.153, 3.141, 17.445], [-6.235, -1.518, 17.474], [-8.338, 0.016, 17.442], [-10.429, 1.554, 17.487], [-10.792, -1.001, 17.145], [-0.377, 3.636, 17.212], [-2.442, 5.178, 17.178], [-4.536, 0.546, 17.191], [-6.654, 2.066, 17.2], [-8.71, 3.655, 17.249], [-10.748, 3.219, 15.505], [-0.318, 1.671, 15.505], [-2.404, 3.219, 15.505], [-4.49, 4.768, 15.505], [-6.576, 0.123, 15.505], [-8.662, 1.671, 15.505], [-9.063, -0.889, 15.185], [-11.149, 0.659, 15.185], [-0.719, 5.304, 15.185], [-2.805, 0.659, 15.185], [-4.891, 2.208, 15.185], [-6.977, 3.756, 15.185], [-8.98, 3.342, 13.421], [-11.066, -1.303, 13.421], [-0.636, 3.342, 13.421], [-2.722, 4.89, 13.421], [-4.808, 0.245, 13.421], [-6.894, 1.794, 13.421], [-7.295, -0.767, 13.099], [-9.381, 0.782, 13.099], [-11.467, 2.33, 13.099], [-1.037, 0.782, 13.099], [-3.123, 2.33, 13.099], [-5.209, 3.879, 13.099], [-7.212, 3.465, 11.389], [-9.298, -1.181, 11.389], [-11.384, 0.368, 11.389], [-0.954, 5.013, 11.389], [-3.04, 0.368, 11.389], [-5.126, 1.916, 11.389], [-5.527, -0.644, 11.064], [-7.613, 0.904, 11.064], [-9.699, 2.453, 11.064], [-11.785, -2.192, 11.064], [-1.355, 2.453, 11.064], [-3.441, 4.001, 11.064], [-5.444, 3.587, 9.286], [-7.53, -1.058, 9.286], [-9.616, 0.49, 9.286], [-11.702, 2.039, 9.286], [-1.272, 0.49, 9.286], [-3.358, 2.039, 9.286], [-3.759, -0.522, 8.989], [-5.845, 1.027, 8.989], [-7.931, 2.575, 8.989], [-10.017, -2.07, 8.989], [-12.103, -0.522, 8.989], [-1.673, 4.124, 8.989], [-3.676, 3.71, 7.308], [-5.762, -0.936, 7.308], [-7.848, 0.613, 7.308], [-9.934, 2.161, 7.308], [-12.02, -2.484, 7.308], [-1.59, 2.161, 7.308], [-1.991, -0.399, 7.039], [-4.077, 1.15, 7.039], [-6.163, 2.698, 7.039], [-8.249, -1.947, 7.039], [-10.335, -0.399, 7.039], [-12.421, 1.15, 7.039]]}}], "notes_on_the_results": {"notes": ["the sheet is chemically bound, by over 1 J/m², so mixed states may lie in its gap, and the barriers only say where the free sheet's edges would lie"]}, "run_times": ["starting structure from the learned potential PET-MAD, 2 runs (88 to 100 atoms): 86 s each on 16 vCPUs (AMD EPYC).", "r²SCAN+rVV10 relaxation in our DFT code (88 atoms): 1,084 s on 16 vCPUs (AMD EPYC).", "r²SCAN+rVV10 single point in our DFT code, 2 runs (88 to 100 atoms): 135 to 151 s each on 60 vCPUs (Intel Xeon).", "r²SCAN+rVV10 single points on the whole and its two parts in our DFT code (88 atoms): 180 s on 16 vCPUs (AMD EPYC).", "r²SCAN+rVV10 relaxation in our DFT code (100 atoms): 437 s on 60 vCPUs (AMD EPYC).", "r²SCAN+rVV10 single points on the whole and its two parts in our DFT code (100 atoms): 128 s on 60 vCPUs (AMD EPYC)."]}